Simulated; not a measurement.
{"formula": "Fr2LiSbCl6", "space_group": "Fm-3m", "property": "Mössbauer parameters", "of": {"nucleus": "121Sb"}, "method": {"name": "r²SCAN+rVV10", "program": "dft", "known_error": "In our tests its isomer shifts missed 16 measured ones by 0.5 mm/s on average, and its quadrupole couplings missed 83 measured ones of various elements, three of them Sb's, by 10% in the median."}, "notes": ["The parameters are for atoms at rest. Velocities are for the γ ray of 37.13 keV.", "The isomer shift is against InSb, from the density at the nucleus by a straight line that is fitted to the measured shifts of 16 sites. In our tests that line put InSb itself at +0.47 mm/s, and not at zero. How well it ranks similar crystals hasn't been tested.", "The values leave out spin–orbit coupling.", "The remaining notes are on the crystal's structure and ground state.", "Nearly all the compounds of Fr from which the hull is built are copies of like elements' compounds, so a missing competing phase is likelier than usual.", "The gap of a halide in r²SCAN+rVV10 is typically 25 to 35% too narrow, by our tests.", "With spin–orbit coupling a gap in r²SCAN+rVV10 is usually too narrow, so it needn't be nearer the real one than the gap without."], "values": {"sites": {"Sb": {"isomer_shift_mm_per_s": -10.8, "quadrupole_coupling_mm_per_s": 0}}}, "structure": {"cell": {"a": 10.491}, "sites": [["Fr", "8c", 0.25, 0.25, 0.25], ["Li", "4a", 0, 0, 0], ["Sb", "4b", 0.5, 0.5, 0.5], ["Cl", "24e", 0.2471, 0, 0]], "relaxed_in": "r²SCAN+rVV10", "starting_structure": "a guess, made by putting other elements into another crystal's structure, with its cell estimated from like compounds, by learned potentials and a fit to DFT's volumes"}, "ground_state": {"method": "r²SCAN+rVV10", "program": "dft", "energy_above_hull_meV_per_atom": 1, "magnetic_order": "none"}, "notes_on_the_results": {"notes": ["By Löwdin's projections, Sb's valence shell holds 1.96 s and 1.92 p electrons. These counts move charge from anions to cations, so they compare only between sites with like neighbours, and to about 0.03 electron. In a few test crystals an s electron was worth about −19 mm/s of shift, and a p electron +1."]}, "run_times": {"this_property": ["r²SCAN+rVV10 single point with electric field gradients (10 atoms, 5×5×5 k-mesh): 23 s on 4 vCPUs (Intel Xeon).", "r²SCAN+rVV10 single point (10 atoms, 5×5×5 k-mesh): 18 s on 4 vCPUs (Intel Xeon).", "Together these used 2.7 vCPU-minutes."]}}